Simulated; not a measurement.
{"formula": "Nb2V4W3", "space_group": "P-3m1", "property": "orbital make-up of the electronic states", "method": {"name": "r²SCAN, with Löwdin's projections of the states", "program": "our DFT code", "known_error": "In our tests on 61 crystals, our DFT code and VASP agreed within 0.05 eV on a centre and 1 point on a share nine times in ten, but another choice of orbitals often changes a share by 10 to 60% of itself, and typically moves a centre by 0.1 eV, or by 0.3 for an early metal's d and 0.7 for a metal's p."}, "notes": ["Our DFT code projects the states on free atoms' orbitals, made orthogonal by Löwdin's method, and our own script averages over energy, so counts and shares are approximate.", "A shell's centre is the mean energy of the middle 80% of its filled states, over all its element's atoms, and its marks are the means around their 10% and 90% points. Its count includes its share of the bonds, so a formally empty shell has one too.", "Energies are from the Fermi level, and states are counted down to −17 eV. A shell may have gaps between its marks, so its centre is a mean and needn't be a level. Weight in a distant band can pull a mark far out, and the centre too.", "Densities of states are of both spins, and are converged to about 5%, except beside narrow peaks and in dips. Those at the Fermi level are averaged over about 0.1 eV, so beside a steep edge they take in its tail.", "The rest of the states lies in shells that aren't named, such as most elements' outer s, or in no orbital, as between the atoms. Most metals' empty p shells aren't projected on, so their neighbours' counts and shares take in part of that weight.", "These states are calculated without spin–orbit coupling, which would split W 5d."], "values": {"filled_shells": {"Nb 4d": {"electrons_per_atom": 4.4, "centre_eV": -2.0, "lower_mark_eV": -4.0, "upper_mark_eV": -0.4}, "V 3d": {"electrons_per_atom": 3.9, "centre_eV": -1.41, "lower_mark_eV": -3.4, "upper_mark_eV": -0.3}, "W 5d": {"electrons_per_atom": 5.0, "centre_eV": -2.19, "lower_mark_eV": -3.8, "upper_mark_eV": -0.6}}, "states_at_the_fermi_level_per_eV_per_atom": 1.16, "mean_states_per_eV_per_atom_in_ranges_from_the_fermi_level": {"−1.5 to 0 eV": 1.41, "−0.3 to 0 eV": 1.26, "0 to 0.3 eV": 0.91, "0 to 1.5 eV": 0.57}, "shares_at_the_fermi_level_percent": {"V 3d": 51, "Nb 4d": 18, "W 5d": 17, "the rest": 13}, "states_at_the_fermi_level_per_eV_per_atom_of_its_element": {"Nb 4d": 0.96, "V 3d": 1.33, "W 5d": 0.61}}, "structure": {"cell": {"a": 4.415, "c": 8.058}, "sites": [["Nb", "2d", "1/3", "2/3", 0.2168], ["V", "2c", 0, 0, 0.3343], ["V", "2d", "1/3", "2/3", 0.8871], ["W", "1a", 0, 0, 0], ["W", "2d", "1/3", "2/3", 0.5567]], "relaxed_in": "r²SCAN", "starting_structure": "a calculated one from the Alexandria database"}, "ground_state": {"method": "r²SCAN", "program": "our DFT code", "energy_above_hull_meV_per_atom": 70, "magnetic_order": "none"}, "notes_on_the_results": {"notes": ["Within 1.5 eV of the Fermi level the density of states, per eV and atom and averaged over about 0.1 eV, is highest (1.92) at −0.45 eV. It stays above half of that from −2.18 to +0.13 eV, which reaches beyond those 1.5 eV. Within 1.5 eV of the Fermi level it is lowest (0.41) at +1.00 eV."]}, "run_times": {"this_property": ["Our DFT code, r²SCAN single point with density of states (9 atoms, 405 k-points, 2,312-point k-mesh for the density of states): 15 s on 16 vCPUs (AMD EPYC)."]}}